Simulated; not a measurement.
{"material": "amorphous In₅₂Sn₃₄Al₁₄ oxide", "family": "amorphous oxide semiconductors", "design": {"base": "In", "second": "Sn", "second_percent": 34, "third": "Al", "third_percent": 14, "fourth": null, "fourth_percent": 0}, "nominal_atomic_percent": {"Al": 5.24, "In": 19.48, "O": 62.55, "Sn": 12.73}, "method": "One cell of this glass, which learned potentials quenched from the melt and DFT then relaxed. One cell's values scatter about the glass's. Springs kept the hot anions from pairing. So fast a quench leaves more disorder than a real glass has, and the composition may really crystallise or unmix. VASP then calculated the cells in r²SCAN+rVV10 at one k-point, without spin. A cell counts as relaxed if no force is over 0.15 eV/Å. A learned potential proposes how the ions follow a strain or a field, and directions in which it slides are pinned. That can leave one cell's modulus a fifth too high. The moduli are Voigt's averages, an upper bound. Neighbours are counted within 1.32 times the cation's usual distance to its three nearest anions, and their means are over the cations. The mean bond length averages each kind of bond's median. The formation energy is from the elements' crystals and molecules, whose runs had their own cutoff and k-meshes, with no correction. The electrons' responses are plain r²SCAN's. The spectrum is of independent electrons on a finer mesh, with the empty bands raised by HSE06's shift. Tauc's line is fitted where α is 30,000 to 200,000 per cm, and no gap is given where it ends well below the cells' lowest transitions. The index is at 633 nm, from ε∞ in a finite field, with that spectrum's dispersion.", "check_against_measurements": {"summary": "Against measurements on dense films and bulk glasses of oxides and oxynitrides, this method's mean error, and its root-mean-square error in a change, were: density 1% low and 5% (45 cases); Young's modulus 18% low and 21% (29 cases); index 1% high and 3% (34 cases); dielectric constant κ 3% low and 37% (76 cases); Tauc gap 13% low and 23% (31 cases, and 1 with no value). Over amorphous materials of all sorts, they were 1% high and 2% for 50 bond lengths, and 1% high and 13% for 53 coordination numbers. No formation energy or thermal conductivity was compared.", "properties": {"density": {"bar": "met", "least_change_taken_as_resolved": "12%"}, "Young's modulus": {"bar": "missed, with an error in a change of 21% (23% among films), against a bar of 11% and 64% for predicting no change", "least_change_taken_as_resolved": "26%"}, "refractive index": {"bar": "missed, with an error in a change of 4.1% among films, against a bar of 3.5% and 19% for predicting no change", "least_change_taken_as_resolved": "7%"}, "dielectric constant κ": {"bar": "missed, with an error in a change of 37% (45% among films), against a bar of 15% and 90% for predicting no change", "least_change_taken_as_resolved": "57%"}, "mean bond length": {"bar": "missed, with an error in a change of 2.7% among films, against a bar of 2% and 22% for predicting no change", "least_change_taken_as_resolved": "4%"}, "mean coordination number": {"bar": "missed, with an error in a change of 13% (15% among films), against a bar of 10% and 69% for predicting no change", "least_change_taken_as_resolved": "17%"}}}, "atoms_in_the_cell": {"Al": 5, "In": 19, "O": 62, "Sn": 13}, "density_g_per_cm3": 6.142, "youngs_modulus_gpa": 97.35, "mean_coordination": 5.486, "mean_bond_length_angstrom": 2.085, "formation_energy_ev_per_atom": -1.913, "bulk_modulus_gpa": 94.097, "shear_modulus_gpa": 36.665, "failures": [], "structure_from_the_learned_potential": {"cubic_cell_side_angstrom": 10.948, "positions_angstrom": {"Al": [[9.777, 6.207, 3.515], [1.141, 0.791, 2.946], [4.671, 10.541, 10.775], [10.83, 0.814, 5.66], [1.009, 6.197, 0.902]], "In": [[0.406, 3.857, 5.824], [6.11, 2.09, 6.595], [10.463, 9.121, 1.985], [9.578, 9.581, 9.92], [1.911, 8.811, 5.717], [3.403, 3.48, 8.104], [8.387, 4.218, 1.548], [3.096, 9.535, 2.812], [1.498, 6.655, 8.43], [5.794, 2.821, 3.49], [0.736, 10.886, 8.411], [9.936, 4.717, 9.496], [4.549, 7.14, 8.098], [4.557, 6.322, 0.26], [8.767, 1.552, 3.705], [0.523, 3.724, 2.324], [7.76, 7.221, 10.256], [6.228, 5.977, 3.212], [8.995, 1.702, 8.268]], "O": [[3.877, 3.133, 2.427], [3.464, 9.706, 0.789], [4.78, 4.321, 10.642], [2.878, 0.626, 3.512], [1.248, 10.814, 6.356], [3.994, 1.338, 7.438], [5.177, 9.839, 3.122], [5.711, 8.502, 6.938], [0.358, 10.356, 0.203], [10.789, 5.769, 2.142], [4.893, 4.92, 4.444], [2.996, 8.514, 7.524], [10.198, 3.435, 0.426], [8.36, 3.672, 8.463], [7.087, 1.42, 2.459], [7.364, 2.501, 4.979], [2.56, 10.645, 9.381], [9.911, 5.473, 5.145], [2.177, 2.907, 6.468], [4.246, 6.493, 2.303], [4.717, 2.135, 5.063], [10.316, 0.795, 2.278], [8.804, 0.587, 10.684], [5.973, 6.284, 9.364], [1.49, 1.943, 1.466], [0.788, 1.724, 4.445], [8.341, 9.782, 2.682], [8.633, 8.236, 6.358], [5.111, 9.825, 9.249], [10.029, 7.95, 3.806], [8.108, 5.246, 10.677], [1.054, 9.907, 3.194], [0.585, 8.722, 9.106], [9.572, 10.543, 7.937], [0.647, 7.476, 6.579], [7.342, 2.875, 10.813], [9.204, 8.276, 0.517], [10.896, 1.636, 9.296], [9.575, 3.404, 3.134], [7.693, 9.003, 9.218], [5.538, 3.596, 7.952], [8.239, 6.012, 2.778], [7.112, 0.74, 7.848], [3.194, 5.591, 7.808], [0.575, 5.919, 10.187], [4.83, 1.328, 0.163], [6.295, 10.205, 0.54], [9.09, 6.559, 8.605], [2.217, 4.914, 1.345], [1.57, 4.459, 4.052], [3.405, 8.17, 4.43], [10.196, 2.163, 6.546], [1.315, 7.913, 1.203], [6.996, 10.178, 5.46], [6.335, 7.389, 0.96], [2.456, 2.882, 9.813], [6.707, 7.931, 3.997], [0.108, 5.047, 7.59], [6.408, 4.21, 2.121], [9.568, 10.87, 4.89], [3.184, 7.396, 9.997], [3.858, 10.372, 5.796]], "Sn": [[3.478, 2.91, 0.501], [8.574, 9.126, 4.567], [3.313, 4.941, 3.213], [3.9, 10.34, 7.852], [2.962, 1.36, 5.407], [5.259, 9.067, 5.016], [6.988, 1.122, 0.53], [10.654, 1.428, 0.347], [9.814, 6.602, 6.793], [6.652, 8.981, 2.065], [7.489, 9.711, 7.427], [1.959, 9.01, 10.577], [6.613, 4.23, 9.531]]}}, "structure_relaxed_by_dft": {"cubic_cell_side_angstrom": 10.946, "positions_angstrom": {"Al": [[9.777, 6.209, 3.52], [1.148, 0.781, 2.943], [4.669, 10.537, 10.772], [10.839, 0.814, 5.652], [1.008, 6.19, 0.912]], "In": [[0.4, 3.855, 5.832], [6.106, 2.089, 6.595], [10.46, 9.134, 1.996], [9.57, 9.578, 9.923], [1.89, 8.802, 5.693], [3.398, 3.475, 8.097], [8.387, 4.212, 1.551], [3.111, 9.52, 2.809], [1.494, 6.655, 8.436], [5.799, 2.83, 3.49], [0.73, 10.875, 8.398], [9.936, 4.71, 9.503], [4.543, 7.148, 8.093], [4.538, 6.32, 0.256], [8.763, 1.526, 3.696], [0.525, 3.707, 2.344], [7.749, 7.216, 10.259], [6.224, 5.995, 3.181], [8.993, 1.709, 8.266]], "O": [[3.877, 3.142, 2.434], [3.457, 9.707, 0.784], [4.784, 4.321, 10.643], [2.882, 0.618, 3.515], [1.27, 10.821, 6.347], [3.999, 1.348, 7.454], [5.189, 9.828, 3.112], [5.72, 8.481, 6.928], [0.362, 10.347, 0.206], [10.797, 5.761, 2.16], [4.903, 4.934, 4.433], [2.987, 8.525, 7.503], [10.199, 3.428, 0.428], [8.362, 3.683, 8.444], [7.089, 1.436, 2.436], [7.366, 2.469, 4.973], [2.551, 10.64, 9.374], [9.911, 5.471, 5.148], [2.165, 2.897, 6.466], [4.229, 6.513, 2.302], [4.705, 2.175, 5.069], [10.324, 0.772, 2.274], [8.805, 0.581, 10.692], [5.97, 6.286, 9.356], [1.493, 1.932, 1.467], [0.78, 1.726, 4.427], [8.344, 9.807, 2.698], [8.629, 8.232, 6.369], [5.101, 9.816, 9.241], [10.028, 7.952, 3.812], [8.109, 5.241, 10.679], [1.068, 9.893, 3.206], [0.571, 8.709, 9.108], [9.566, 10.536, 7.93], [0.632, 7.487, 6.586], [7.337, 2.865, 10.775], [9.175, 8.288, 0.542], [10.896, 1.63, 9.294], [9.569, 3.382, 3.135], [7.685, 9.001, 9.226], [5.537, 3.597, 7.95], [8.24, 6.008, 2.783], [7.107, 0.742, 7.856], [3.191, 5.591, 7.801], [0.572, 5.913, 10.196], [4.827, 1.328, 0.153], [6.292, 10.201, 0.538], [9.085, 6.561, 8.613], [2.221, 4.91, 1.349], [1.57, 4.468, 4.068], [3.417, 8.167, 4.439], [10.2, 2.157, 6.548], [1.306, 7.91, 1.202], [6.998, 10.187, 5.463], [6.325, 7.383, 0.967], [2.447, 2.899, 9.819], [6.727, 7.935, 4.001], [0.111, 5.045, 7.597], [6.404, 4.215, 2.107], [9.583, 10.855, 4.89], [3.179, 7.402, 9.984], [3.899, 10.391, 5.791]], "Sn": [[3.479, 2.916, 0.503], [8.572, 9.121, 4.578], [3.31, 4.951, 3.222], [3.889, 10.346, 7.845], [2.968, 1.362, 5.402], [5.268, 9.067, 5.012], [6.981, 1.122, 0.514], [10.66, 1.424, 0.344], [9.806, 6.599, 6.799], [6.676, 8.98, 2.058], [7.486, 9.711, 7.432], [1.952, 9.007, 10.573], [6.612, 4.239, 9.519]]}}, "run_times": ["melt and quench on the learned potential PET-MAD-S 1.6 (with VASP's single points, to correct its pressure), 6 runs (96 to 101 atoms): 3,411 to 5,028 s each on 16 vCPUs (AMD EPYC, Intel Xeon).", "r²SCAN+rVV10 relaxation in VASP, 6 runs (96 to 101 atoms): 681 to 2,097 s each on 16 vCPUs (AMD EPYC, Intel Xeon).", "r²SCAN response to a field in VASP, 4 runs (96 to 101 atoms): 1,559 to 2,286 s each on 16 vCPUs (AMD EPYC, Intel Xeon).", "r²SCAN+rVV10 force constants in VASP, 4 runs (96 to 101 atoms): 841 to 1,501 s each on 16 vCPUs (AMD EPYC, Intel Xeon).", "r²SCAN+rVV10 elastic constants in VASP, 6 runs (96 to 101 atoms): 1,576 to 2,437 s each on 16 vCPUs (AMD EPYC).", "HSE06 levels in VASP, 4 runs (96 to 101 atoms): 210 to 310 s each on 16 vCPUs (AMD EPYC, Intel Xeon).", "r²SCAN optical spectrum in VASP, 4 runs (96 to 101 atoms): 1,633 to 2,326 s each on 16 vCPUs (AMD EPYC, Intel Xeon)."]}